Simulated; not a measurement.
{"material": "amorphous SiZrO₄ on InP", "family": "amorphous insulators on silicon, germanium and other cubic channels", "design": {"channel": "InP", "host": "Si", "guest": "Zr", "share": 0.5, "nitrogen": 0}, "what": "one periodic stack of amorphous SiZrO₄ and InP(001), with two interfaces", "formula": "In48Zr25O112P40Si25", "method": "A stack is periodic, with two abrupt interfaces on InP(001), and has no native oxide, interlayer, hydrogen or fixed charge. Both of the channel's faces end in In. The insulator has just enough extra anions to take the electrons of the faces' cut bonds. The insulator was melted and quenched between the faces by the learned potential PET-MAD, with every mass set to 25 u, under restraints that keep the channel whole, its back bonds free of anions, the anions apart and the film unpolarised. Then r²SCAN relaxed it for up to about eight steps at one k-point, with the channel's inner planes held, and lined up the two sides by the potentials at their atoms. The insulator's edges are medians over 6 cells of the glass alone, which PET-MAD quenched and r²SCAN relaxed. They are from PBE0 with 1/ε∞ of exact exchange, in one snapshot of PET-MAD's zero-point and 300 K vibrations. The channel's edges are HSE06's at r²SCAN's lattice, with the valence edge raised as spin–orbit coupling raises r²SCAN's. The code is our DFT code, but for the channel's lattice and spin–orbit shift and the glass's ε∞, which are VASP's.", "check_against_measurements": {"summary": "This method failed its check, against internal photoemission from one group on 12 channels and photoemission from seven groups on silicon. Between channels, a change in the insulator's conduction edge over the channel's valence edge was 0.68 eV off (root mean square), where 0.5 was allowed and predicting no change gives 0.70. A change of insulator was 0.69 eV off for electrons, against 0.64, and 0.87 for holes, against 0.92. Without silica, both were about twice as far off as predicting no change. Against internal photoemission, the conduction edges of insulators other than silica lay 0.5 eV too low on silicon, on average, and 0.5 eV too high on germanium. Barriers for holes were 0.7 eV too high on average, and Al₂O₃'s and HfO₂'s on silicon 0.9 to 2.3 eV too high. Nine of the alloy channels weren't compared, SiGe among them. The channel's gap, which the barrier for electrons subtracts, is unchecked, as are the density, the permittivity and the bonds.", "properties": {}}, "caveats": ["The potential feels no long-range field, and it sets where the ions near the interface end up, and so the interface's dipole. Melting eight pairs again in r²SCAN moved their mean barriers by up to 0.7 eV, and the standard errors leave that out.", "A stack has a gap if r²SCAN gives it over 0.3 eV at its one k-point. The others are averaged in, and the mean is unsound if they are the majority.", "By our own rule, a cell is partly crystallised if its cations' strongest Bragg peak is over half a perfect crystal's. Glassy ones have 0.15 to 0.4 of it, and some lie between.", "The hybrid's gaps of these glasses can miss those of real films by about 2 eV either way. Silica's is 9.9 eV against a measured 8.9 (Afanas'ev and Stesmans, 2000)."], "this_stack": {"electron_barrier_ev": 2.193, "hole_barrier_ev": 3.784, "r2scan_gap_at_one_k_point_ev": 1.637}, "mean_of_all_stacks": {"electron_barrier_ev": 2.894, "hole_barrier_ev": 3.085, "percent_with_a_gap": 100.0}, "partly_crystallised": false, "strongest_bragg_peak_of_the_cations": 0.156, "mean_atom_of_the_channel_faces": {"bonds_to_insulator_anions": 2.562, "bonds_to_insulator_cations": 0.188, "bonds_along_the_face": 0.0, "share_with_under_four_bonds": 0.0}, "largest_force_left_ev_angstrom": 0.225, "quench_ps": 14.1, "structure_from_learned_potential": {"lattice_angstrom": [[11.81, 0.0, 0.0], [0.0, 11.81, 0.0], [0.0, 0.0, 32.571]], "sites_fractional": [["In", 0.0048, 0.9981, 0.4563], ["In", 0.2136, 0.2399, 0.4533], ["In", 0.9899, 0.5239, 0.4614], ["In", 0.2415, 0.7414, 0.4591], ["In", 0.5376, 0.0411, 0.4495], ["In", 0.7595, 0.274, 0.4474], ["In", 0.5047, 0.506, 0.4516], ["In", 0.762, 0.7648, 0.4476], ["P", 0.1184, 0.3881, 0.41], ["P", 0.374, 0.1351, 0.4113], ["P", 0.1328, 0.876, 0.4104], ["P", 0.3733, 0.6307, 0.4105], ["P", 0.6171, 0.3762, 0.4037], ["P", 0.8846, 0.132, 0.4104], ["P", 0.6305, 0.8888, 0.4052], ["P", 0.8834, 0.6316, 0.4047], ["In", 0.0061, 0.2571, 0.3627], ["In", 0.2561, 0.0015, 0.3644], ["In", 0.0087, 0.7575, 0.3623], ["In", 0.2516, 0.5008, 0.364], ["In", 0.4953, 0.2484, 0.3611], ["In", 0.7597, 0.0098, 0.3618], ["In", 0.5005, 0.7542, 0.3635], ["In", 0.7526, 0.503, 0.3626], ["P", 0.125, 0.125, 0.3173], ["P", 0.375, 0.375, 0.3173], ["P", 0.125, 0.625, 0.3173], ["P", 0.375, 0.875, 0.3173], ["P", 0.625, 0.125, 0.3173], ["P", 0.875, 0.375, 0.3173], ["P", 0.625, 0.625, 0.3173], ["P", 0.875, 0.875, 0.3173], ["In", 0.0, 0.0, 0.2719], ["In", 0.25, 0.25, 0.2719], ["In", 0.0, 0.5, 0.2719], ["In", 0.25, 0.75, 0.2719], ["In", 0.5, 0.0, 0.2719], ["In", 0.75, 0.25, 0.2719], ["In", 0.5, 0.5, 0.2719], ["In", 0.75, 0.75, 0.2719], ["P", 0.125, 0.375, 0.2266], ["P", 0.375, 0.125, 0.2266], ["P", 0.125, 0.875, 0.2266], ["P", 0.375, 0.625, 0.2266], ["P", 0.625, 0.375, 0.2266], ["P", 0.875, 0.125, 0.2266], ["P", 0.625, 0.875, 0.2266], ["P", 0.875, 0.625, 0.2266], ["In", 0.0, 0.25, 0.1813], ["In", 0.25, 0.0, 0.1813], ["In", 0.0, 0.75, 0.1813], ["In", 0.25, 0.5, 0.1813], ["In", 0.5, 0.25, 0.1813], ["In", 0.75, 0.0, 0.1813], ["In", 0.5, 0.75, 0.1813], ["In", 0.75, 0.5, 0.1813], ["P", 0.125, 0.125, 0.136], ["P", 0.375, 0.375, 0.136], ["P", 0.125, 0.625, 0.136], ["P", 0.375, 0.875, 0.136], ["P", 0.625, 0.125, 0.136], ["P", 0.875, 0.375, 0.136], ["P", 0.625, 0.625, 0.136], ["P", 0.875, 0.875, 0.136], ["In", 0.0053, 0.9984, 0.0852], ["In", 0.2495, 0.2502, 0.0913], ["In", 0.0084, 0.4983, 0.0919], ["In", 0.2475, 0.7538, 0.088], ["In", 0.5035, 0.0011, 0.0889], ["In", 0.7625, 0.2296, 0.0894], ["In", 0.4952, 0.5055, 0.0892], ["In", 0.7515, 0.7489, 0.0915], ["P", 0.1294, 0.377, 0.0446], ["P", 0.375, 0.131, 0.0467], ["P", 0.1439, 0.884, 0.0347], ["P", 0.3774, 0.6376, 0.0426], ["P", 0.6256, 0.3617, 0.0522], ["P", 0.8723, 0.1068, 0.0373], ["P", 0.6317, 0.8699, 0.0455], ["P", 0.8982, 0.6409, 0.0497], ["In", 0.998, 0.2532, 0.0018], ["In", 0.2805, 0.0275, 0.9865], ["In", 0.0142, 0.7504, 0.994], ["In", 0.2564, 0.4999, 0.0], ["In", 0.4906, 0.2686, 0.0026], ["In", 0.7592, 0.9193, 0.9835], ["In", 0.5058, 0.7727, 0.9917], ["In", 0.7709, 0.4884, 0.0231], ["O", 0.0859, 0.2912, 0.5653], ["Zr", 0.5513, 0.7566, 0.744], ["O", 0.9897, 0.0504, 0.9116], ["Si", 0.883, 0.9105, 0.824], ["O", 0.1406, 0.2242, 0.8577], ["O", 0.9756, 0.6956, 0.6964], ["O", 0.0626, 0.4635, 0.6656], ["O", 0.7401, 0.7578, 0.5759], ["O", 0.8227, 0.1106, 0.6046], ["O", 0.6641, 0.2188, 0.6714], ["O", 0.9657, 0.3789, 0.7308], ["O", 0.8026, 0.1593, 0.7383], ["O", 0.4176, 0.434, 0.499], ["O", 0.1916, 0.3726, 0.7254], ["Zr", 0.4623, 0.4422, 0.8138], ["O", 0.8511, 0.6326, 0.5004], ["Zr", 0.11, 0.0992, 0.8014], ["Si", 0.7483, 0.539, 0.4958], ["O", 0.4782, 0.285, 0.7936], ["O", 0.6583, 0.6135, 0.0019], ["O", 0.2677, 0.1625, 0.5994], ["Si", 0.3856, 0.9202, 0.5299], ["O", 0.2926, 0.8576, 0.6242], ["O", 0.1184, 0.1143, 0.4846], ["Zr", 0.1119, 0.615, 0.6809], ["O", 0.0893, 0.616, 0.9619], ["Zr", 0.1125, 0.1581, 0.9193], ["Zr", 0.3823, 0.5643, 0.7038], ["O", 0.4972, 0.2332, 0.5215], ["O", 0.7636, 0.0088, 0.6744], ["Zr", 0.7761, 0.9906, 0.7328], ["O", 0.675, 0.8407, 0.7206], ["O", 0.0229, 0.3967, 0.5006], ["O", 0.8983, 0.8754, 0.7239], ["O", 0.5036, 0.4501, 0.8747], ["O", 0.1398, 0.1482, 0.9793], ["Zr", 0.7044, 0.7578, 0.828], ["Zr", 0.2223, 0.5468, 0.7908], ["Zr", 0.671, 0.0871, 0.6319], ["O", 0.211, 0.6927, 0.8923], ["Si", 0.2325, 0.7378, 0.6194], ["O", 0.1206, 0.6722, 0.8165], ["O", 0.6294, 0.0814, 0.5614], ["O", 0.8788, 0.3928, 0.986], ["Si", 0.5314, 0.0367, 0.9466], ["O", 0.2969, 0.0105, 0.5498], ["Si", 0.0709, 0.3621, 0.6988], ["O", 0.6959, 0.8198, 0.503], ["O", 0.7587, 0.9183, 0.8008], ["O", 0.1006, 0.749, 0.637], ["O", 0.5107, 0.0068, 0.8981], ["O", 0.6291, 0.4827, 0.8093], ["O", 0.9139, 0.8564, 0.4761], ["O", 0.6128, 0.6826, 0.6372], ["O", 0.8069, 0.4316, 0.4717], ["O", 0.4338, 0.0619, 0.8114], ["O", 0.6753, 0.7762, 0.9499], ["Si", 0.6889, 0.2156, 0.72], ["O", 0.2796, 0.2584, 0.5125], ["O", 0.3832, 0.7338, 0.7245], ["O", 0.8043, 0.7667, 0.6572], ["O", 0.1401, 0.6308, 0.495], ["O", 0.3573, 0.2159, 0.8688], ["Zr", 0.3644, 0.0101, 0.6154], ["O", 0.4166, 0.4169, 0.9765], ["O", 0.3753, 0.4922, 0.7614], ["O", 0.2702, 0.2114, 0.7949], ["O", 0.3838, 0.6247, 0.8255], ["Zr", 0.9232, 0.4499, 0.9299], ["Zr", 0.1964, 0.8137, 0.8485], ["O", 0.6041, 0.0943, 0.7345], ["O", 0.4691, 0.482, 0.6622], ["O", 0.2816, 0.409, 0.8319], ["Si", 0.9564, 0.9181, 0.9068], ["Si", 0.8969, 0.0206, 0.5797], ["O", 0.8882, 0.4032, 0.5681], ["O", 0.5297, 0.7999, 0.8037], ["O", 0.9243, 0.901, 0.6037], ["Si", 0.9805, 0.3646, 0.7807], ["O", 0.0543, 0.9852, 0.6737], ["Zr", 0.4359, 0.5213, 0.9292], ["Zr", 0.9638, 0.8505, 0.6599], ["O", 0.162, 0.0773, 0.7402], ["O", 0.2258, 0.6867, 0.5731], ["O", 0.017, 0.062, 0.5612], ["Zr", 0.7468, 0.4821, 0.7623], ["Zr", 0.8709, 0.7946, 0.534], ["Si", 0.3734, 0.2499, 0.6112], ["O", 0.5475, 0.6014, 0.7193], ["O", 0.8014, 0.4042, 0.892], ["O", 0.8613, 0.4059, 0.8008], ["O", 0.4331, 0.9274, 0.7389], ["O", 0.7912, 0.6185, 0.8503], ["O", 0.4932, 0.0175, 0.6681], ["Si", 0.7514, 0.4048, 0.5709], ["O", 0.0556, 0.8508, 0.8833], ["Si", 0.3163, 0.843, 0.7437], ["Zr", 0.6784, 0.5013, 0.8728], ["O", 0.9169, 0.8654, 0.9518], ["Si", 0.0179, 0.4016, 0.5501], ["O", 0.3986, 0.1464, 0.7351], ["O", 0.0944, 0.2401, 0.6785], ["Si", 0.703, 0.7795, 0.6237], ["Zr", 0.2529, 0.225, 0.701], ["Zr", 0.3692, 0.038, 0.8703], ["Zr", 0.9597, 0.6063, 0.8231], ["Si", 0.3955, 0.3251, 0.5269], ["O", 0.4307, 0.6726, 0.9471], ["Si", 0.2607, 0.275, 0.8422], ["O", 0.4976, 0.9679, 0.5042], ["O", 0.2505, 0.5041, 0.9304], ["O", 0.6978, 0.6794, 0.7739], ["O", 0.9046, 0.775, 0.8169], ["O", 0.8927, 0.5993, 0.7666], ["Zr", 0.6351, 0.9093, 0.549], ["Zr", 0.1569, 0.1478, 0.5483], ["Si", 0.7026, 0.6424, 0.9563], ["O", 0.7568, 0.557, 0.7038], ["Zr", 0.6289, 0.5282, 0.66], ["O", 0.45, 0.9437, 0.9726], ["Zr", 0.8217, 0.7158, 0.7237], ["O", 0.6649, 0.1527, 0.4835], ["O", 0.6734, 0.3434, 0.7374], ["O", 0.2563, 0.0481, 0.9204], ["O", 0.0675, 0.4658, 0.7979], ["O", 0.0389, 0.542, 0.8888], ["Si", 0.168, 0.997, 0.6989], ["O", 0.0261, 0.3058, 0.935], ["O", 0.8166, 0.9649, 0.5432], ["O", 0.6501, 0.5989, 0.4681], ["O", 0.2056, 0.9947, 0.8385], ["O", 0.5738, 0.6922, 0.8635], ["O", 0.3851, 0.3481, 0.5765], ["O", 0.0231, 0.2399, 0.7897], ["O", 0.6522, 0.9079, 0.6155], ["O", 0.703, 0.4358, 0.6157], ["O", 0.3279, 0.8239, 0.5032], ["O", 0.622, 0.5552, 0.928], ["O", 0.4621, 0.8934, 0.5716], ["Si", 0.1482, 0.5937, 0.9166], ["O", 0.6642, 0.0368, 0.9562], ["O", 0.2747, 0.6396, 0.6531], ["O", 0.8493, 0.9167, 0.8731], ["Si", 0.1178, 0.6424, 0.5455], ["O", 0.0188, 0.735, 0.5506], ["O", 0.3733, 0.8336, 0.8614], ["Si", 0.4057, 0.1723, 0.7864], ["O", 0.2156, 0.8733, 0.7122], ["O", 0.478, 0.1619, 0.9541], ["Si", 0.6239, 0.1895, 0.531], ["O", 0.2021, 0.5994, 0.7324], ["O", 0.3444, 0.2922, 0.6572], ["O", 0.7033, 0.2861, 0.5509], ["O", 0.9749, 0.9964, 0.8063], ["Si", 0.4835, 0.043, 0.7161], ["O", 0.0793, 0.5207, 0.5639], ["O", 0.2655, 0.0601, 0.6714], ["O", 0.8298, 0.5983, 0.9456], ["O", 0.4749, 0.1565, 0.6104], ["O", 0.7001, 0.5013, 0.5398], ["Si", 0.4549, 0.7371, 0.8412], ["O", 0.2695, 0.8206, 0.7881]]}, "structure_after_r2scan": {"lattice_angstrom": [[11.81, 0.0, 0.0], [0.0, 11.81, 0.0], [0.0, 0.0, 32.571]], "sites_fractional": [["In", 0.9907, 0.9899, 0.4572], ["In", 0.2068, 0.2312, 0.4531], ["In", 0.9796, 0.512, 0.4603], ["In", 0.2273, 0.7327, 0.4602], ["In", 0.5251, 0.0327, 0.4513], ["In", 0.742, 0.2652, 0.451], ["In", 0.4865, 0.4957, 0.4547], ["In", 0.7428, 0.7564, 0.4488], ["P", 0.1126, 0.3834, 0.4109], ["P", 0.3659, 0.129, 0.4118], ["P", 0.1225, 0.8706, 0.4116], ["P", 0.364, 0.6261, 0.412], ["P", 0.6058, 0.3715, 0.4058], ["P", 0.8729, 0.1289, 0.4126], ["P", 0.6204, 0.8862, 0.4056], ["P", 0.873, 0.6279, 0.4063], ["In", 0.9994, 0.2515, 0.3636], ["In", 0.2488, 0.9948, 0.3645], ["In", 0.0014, 0.7508, 0.3626], ["In", 0.2466, 0.4963, 0.3638], ["In", 0.4901, 0.2428, 0.3612], ["In", 0.7539, 0.0049, 0.3622], ["In", 0.4942, 0.7482, 0.3638], ["In", 0.7456, 0.4963, 0.3634], ["P", 0.125, 0.125, 0.3173], ["P", 0.375, 0.375, 0.3173], ["P", 0.125, 0.625, 0.3173], ["P", 0.375, 0.875, 0.3173], ["P", 0.625, 0.125, 0.3173], ["P", 0.875, 0.375, 0.3173], ["P", 0.625, 0.625, 0.3173], ["P", 0.875, 0.875, 0.3173], ["In", 0.0, 0.0, 0.2719], ["In", 0.25, 0.25, 0.2719], ["In", 0.0, 0.5, 0.2719], ["In", 0.25, 0.75, 0.2719], ["In", 0.5, 0.0, 0.2719], ["In", 0.75, 0.25, 0.2719], ["In", 0.5, 0.5, 0.2719], ["In", 0.75, 0.75, 0.2719], ["P", 0.125, 0.375, 0.2266], ["P", 0.375, 0.125, 0.2266], ["P", 0.125, 0.875, 0.2266], ["P", 0.375, 0.625, 0.2266], ["P", 0.625, 0.375, 0.2266], ["P", 0.875, 0.125, 0.2266], ["P", 0.625, 0.875, 0.2266], ["P", 0.875, 0.625, 0.2266], ["In", 0.0, 0.25, 0.1813], ["In", 0.25, 0.0, 0.1813], ["In", 0.0, 0.75, 0.1813], ["In", 0.25, 0.5, 0.1813], ["In", 0.5, 0.25, 0.1813], ["In", 0.75, 0.0, 0.1813], ["In", 0.5, 0.75, 0.1813], ["In", 0.75, 0.5, 0.1813], ["P", 0.125, 0.125, 0.136], ["P", 0.375, 0.375, 0.136], ["P", 0.125, 0.625, 0.136], ["P", 0.375, 0.875, 0.136], ["P", 0.625, 0.125, 0.136], ["P", 0.875, 0.375, 0.136], ["P", 0.625, 0.625, 0.136], ["P", 0.875, 0.875, 0.136], ["In", 0.0026, 0.9997, 0.0857], ["In", 0.2503, 0.2493, 0.0915], ["In", 0.0068, 0.4971, 0.0909], ["In", 0.2467, 0.753, 0.0889], ["In", 0.5084, 0.9952, 0.088], ["In", 0.7625, 0.2334, 0.0889], ["In", 0.4994, 0.4989, 0.0893], ["In", 0.7522, 0.7487, 0.0912], ["P", 0.1287, 0.3729, 0.0442], ["P", 0.3731, 0.1227, 0.0481], ["P", 0.1415, 0.8809, 0.0362], ["P", 0.3677, 0.6233, 0.0449], ["P", 0.6257, 0.3605, 0.0483], ["P", 0.8672, 0.1033, 0.0388], ["P", 0.6277, 0.8552, 0.0419], ["P", 0.8913, 0.6357, 0.0474], ["In", 0.0021, 0.2387, 0.0042], ["In", 0.28, 0.0132, 0.9889], ["In", 0.0152, 0.7448, 0.9954], ["In", 0.2503, 0.4959, 0.9978], ["In", 0.4846, 0.2562, 0.0022], ["In", 0.7403, 0.8804, 0.9747], ["In", 0.4915, 0.7394, 0.9951], ["In", 0.7654, 0.4907, 0.0154], ["O", 0.0618, 0.2825, 0.5674], ["Zr", 0.523, 0.7298, 0.7424], ["O", 0.9932, 0.0307, 0.913], ["Si", 0.8575, 0.8823, 0.8274], ["O", 0.1025, 0.2008, 0.8538], ["O", 0.9491, 0.6707, 0.6944], ["O", 0.0031, 0.4328, 0.6712], ["O", 0.7118, 0.7453, 0.5759], ["O", 0.8209, 0.1009, 0.6069], ["O", 0.6508, 0.1872, 0.6727], ["O", 0.8988, 0.3441, 0.7365], ["O", 0.7662, 0.126, 0.7432], ["O", 0.401, 0.4277, 0.504], ["O", 0.1212, 0.3494, 0.7364], ["Zr", 0.4205, 0.435, 0.8139], ["O", 0.8281, 0.6288, 0.5024], ["Zr", 0.0759, 0.0721, 0.8044], ["Si", 0.7311, 0.5312, 0.4965], ["O", 0.4395, 0.273, 0.7935], ["O", 0.631, 0.6009, 0.9913], ["O", 0.2264, 0.1535, 0.6022], ["Si", 0.3644, 0.9185, 0.5312], ["O", 0.2586, 0.8538, 0.6255], ["O", 0.1045, 0.1098, 0.4839], ["Zr", 0.0733, 0.5848, 0.6714], ["O", 0.1001, 0.6164, 0.9627], ["Zr", 0.1169, 0.1381, 0.9192], ["Zr", 0.3439, 0.5452, 0.701], ["O", 0.4771, 0.2314, 0.5325], ["O", 0.7693, 0.9764, 0.6752], ["Zr", 0.7494, 0.9572, 0.7351], ["O", 0.6466, 0.8172, 0.7196], ["O", 0.006, 0.3933, 0.5033], ["O", 0.8695, 0.8399, 0.7285], ["O", 0.4813, 0.4089, 0.8719], ["O", 0.1431, 0.1377, 0.9794], ["Zr", 0.6768, 0.7253, 0.8285], ["Zr", 0.1582, 0.4863, 0.7791], ["Zr", 0.6765, 0.0627, 0.6335], ["O", 0.1932, 0.6636, 0.8857], ["Si", 0.2022, 0.7329, 0.6195], ["O", 0.0868, 0.6241, 0.8103], ["O", 0.6077, 0.0758, 0.568], ["O", 0.8811, 0.3745, 0.988], ["Si", 0.5157, 0.0135, 0.9467], ["O", 0.2754, 0.0104, 0.55], ["Si", 0.0067, 0.3347, 0.7052], ["O", 0.6729, 0.8169, 0.5037], ["O", 0.7343, 0.8876, 0.8036], ["O", 0.0683, 0.7365, 0.6354], ["O", 0.4869, 0.989, 0.8983], ["O", 0.5884, 0.463, 0.8051], ["O", 0.8943, 0.8534, 0.4793], ["O", 0.58, 0.6684, 0.6375], ["O", 0.7934, 0.425, 0.4734], ["O", 0.4085, 0.049, 0.8114], ["O", 0.6851, 0.749, 0.9357], ["Si", 0.657, 0.1838, 0.7221], ["O", 0.2615, 0.2508, 0.5141], ["O", 0.3517, 0.7106, 0.7244], ["O", 0.7764, 0.7421, 0.6565], ["O", 0.1237, 0.6208, 0.496], ["O", 0.3108, 0.1941, 0.8712], ["Zr", 0.3368, 0.0066, 0.6166], ["O", 0.4079, 0.402, 0.9746], ["O", 0.3257, 0.4691, 0.7589], ["O", 0.2375, 0.1889, 0.7934], ["O", 0.38, 0.6038, 0.8303], ["Zr", 0.9087, 0.4107, 0.9292], ["Zr", 0.1697, 0.7863, 0.8448], ["O", 0.5714, 0.0647, 0.7326], ["O", 0.4333, 0.4649, 0.6591], ["O", 0.2398, 0.3873, 0.8292], ["Si", 0.9489, 0.9026, 0.9073], ["Si", 0.8827, 0.0068, 0.5791], ["O", 0.87, 0.4025, 0.5714], ["O", 0.5021, 0.7754, 0.8008], ["O", 0.9051, 0.8869, 0.6033], ["Si", 0.9155, 0.3202, 0.7868], ["O", 0.0189, 0.9666, 0.6775], ["Zr", 0.4216, 0.498, 0.9253], ["Zr", 0.9295, 0.8348, 0.661], ["O", 0.1304, 0.0537, 0.743], ["O", 0.204, 0.684, 0.5727], ["O", 0.9974, 0.0448, 0.5565], ["Zr", 0.7059, 0.4536, 0.7599], ["Zr", 0.8488, 0.7849, 0.5346], ["Si", 0.3226, 0.2487, 0.6164], ["O", 0.5116, 0.572, 0.7192], ["O", 0.7844, 0.3571, 0.8934], ["O", 0.795, 0.3649, 0.8052], ["O", 0.399, 0.9073, 0.7394], ["O", 0.7546, 0.576, 0.8494], ["O", 0.4526, 0.9925, 0.6678], ["Si", 0.7332, 0.3963, 0.5715], ["O", 0.0381, 0.8244, 0.8828], ["Si", 0.2855, 0.8214, 0.7421], ["Zr", 0.6615, 0.4371, 0.866], ["O", 0.9118, 0.8501, 0.9525], ["Si", 0.9988, 0.396, 0.5524], ["O", 0.3679, 0.1287, 0.7343], ["O", 0.0451, 0.2148, 0.6865], ["Si", 0.6742, 0.7613, 0.6236], ["Zr", 0.2051, 0.2077, 0.7066], ["Zr", 0.3463, 0.0107, 0.8695], ["Zr", 0.9275, 0.5755, 0.8247], ["Si", 0.3719, 0.3205, 0.5321], ["O", 0.4194, 0.6459, 0.9469], ["Si", 0.2239, 0.2531, 0.8404], ["O", 0.4791, 0.9653, 0.5068], ["O", 0.2364, 0.483, 0.9284], ["O", 0.6676, 0.6534, 0.7716], ["O", 0.8706, 0.7431, 0.8263], ["O", 0.8592, 0.5675, 0.7678], ["Zr", 0.6122, 0.9014, 0.5502], ["Zr", 0.1347, 0.1419, 0.547], ["Si", 0.6864, 0.6162, 0.9457], ["O", 0.7224, 0.5306, 0.702], ["Zr", 0.5931, 0.511, 0.6581], ["O", 0.4405, 0.9192, 0.9742], ["Zr", 0.7958, 0.6826, 0.7226], ["O", 0.6395, 0.1472, 0.4881], ["O", 0.6338, 0.3116, 0.7377], ["O", 0.2476, 0.0188, 0.9222], ["O", 0.006, 0.4177, 0.8039], ["O", 0.0176, 0.5208, 0.8936], ["Si", 0.1356, 0.9785, 0.7005], ["O", 0.0231, 0.2817, 0.935], ["O", 0.7892, 0.9568, 0.5462], ["O", 0.6321, 0.5908, 0.4692], ["O", 0.178, 0.9722, 0.8396], ["O", 0.5502, 0.7091, 0.8684], ["O", 0.3405, 0.3442, 0.5808], ["O", 0.961, 0.1956, 0.7929], ["O", 0.6301, 0.893, 0.6182], ["O", 0.6773, 0.4225, 0.6158], ["O", 0.3076, 0.822, 0.5045], ["O", 0.61, 0.5282, 0.9161], ["O", 0.4368, 0.8914, 0.574], ["Si", 0.1344, 0.5741, 0.916], ["O", 0.6498, 0.0116, 0.9539], ["O", 0.2428, 0.6274, 0.6506], ["O", 0.8388, 0.9119, 0.8759], ["Si", 0.0977, 0.634, 0.5458], ["O", 0.9958, 0.7229, 0.5508], ["O", 0.3441, 0.8204, 0.8587], ["Si", 0.3757, 0.1567, 0.7854], ["O", 0.1877, 0.8547, 0.7099], ["O", 0.4637, 0.1387, 0.9565], ["Si", 0.6036, 0.1824, 0.536], ["O", 0.1614, 0.5648, 0.7226], ["O", 0.2791, 0.2926, 0.662], ["O", 0.6944, 0.274, 0.5525], ["O", 0.955, 0.9527, 0.8051], ["Si", 0.4468, 0.0213, 0.7153], ["O", 0.0628, 0.5138, 0.5679], ["O", 0.2271, 0.0539, 0.6743], ["O", 0.8112, 0.5559, 0.9468], ["O", 0.4268, 0.1607, 0.6202], ["O", 0.6807, 0.4899, 0.5401], ["Si", 0.4345, 0.7262, 0.8423], ["O", 0.2326, 0.7988, 0.7856]]}, "definitions": "The barrier for holes is the channel's valence edge less the insulator's, and that for electrons is the insulator's conduction edge less the channel's. By our own rule, the glass's valence edge passes over one filled level for every 20 anions, which in oxides usually puts it 0.2 to 0.7 eV under the highest, and with nitrogen can put it further. Its conduction edge passes over up to as many empty levels that are spread over fewer than ten atoms.", "run_times": ["r²SCAN and HSE06 on the channel's crystal in our DFT code (8 atoms): 28 s on 16 vCPUs (AMD EPYC).", "melt, quench and vibrations of the glass with PET-MAD, 6 runs (108 atoms): 3,154 to 3,234 s each on 4 vCPUs (AMD EPYC).", "r²SCAN relaxation of the glass in our DFT code, 6 runs (108 atoms): 109 to 678 s each on 16 vCPUs (AMD EPYC, Intel Xeon).", "levels of the glass in our DFT code, once with HSE06 and twice with dielectric-dependent PBE0, 6 runs (108 atoms): 219 to 726 s each on 16 vCPUs (AMD EPYC, Intel Xeon).", "melt and quench of the insulator on the channel with PET-MAD, 10 runs (250 atoms): 702 to 1,395 s each on 16 vCPUs (AMD EPYC, Intel Xeon).", "r²SCAN relaxation of the stack in our DFT code, 10 runs (250 atoms): 202 to 518 s each on 16 vCPUs (AMD EPYC, Intel Xeon)."]}